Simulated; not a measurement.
{"formula": "IrSbS", "space_group": "Pca2_1", "property": "Seebeck coefficient against doping and temperature", "of": {"carriers": "electrons"}, "method": {"name": "Boltzmann equation at a constant relaxation time, on r²SCAN's bands with spin–orbit coupling", "program": "The DFT code and BoltzTraP2 26.3.1", "known_error": "In our only tests with gaps over 1 eV in r²SCAN, on three oxides and TiCoSb, whose gaps reach 2.2 eV, it fell short of all 14 measured coefficients, typically by a third."}, "notes": ["BoltzTraP2 interpolated the bands from 342 k-points that symmetry leaves distinct, and misses further points near the edges by about 2 meV.", "Each mass is that of one parabolic band with as many electrons and the same conductivity or Seebeck coefficient.", "The values without an axis are for grains of all orientations side by side.", "While one sign of carrier conducts, the coefficient depends on how the relaxation time changes with energy, and not on its length. The second set of values has scattering in proportion to the density of states, which in doped crystals missed measurements by more, nearly always falling short, and sometimes had the wrong sign.", "Doping only moves the Fermi level in the static crystal's bands, which is crude at 10²¹ per cm³. Phonon drag and polarons are left out, and whether the crystal can be so doped or so heated isn't calculated.", "The remaining notes are on the crystal's structure and ground state.", "The gap in r²SCAN is typically 20 to 30% too narrow, by our tests."], "values": {"net_doping_per_cm3": [1e+18, 1e+19, 1e+20, 1e+21], "seebeck_coefficient_microvolt_per_K": {"300 K": [-442, -249, -90, -40], "600 K": [-535, -339, -159, -81], "900 K": [-598, -407, -222, -120]}, "seebeck_coefficient_with_scattering_by_density_of_states_microvolt_per_K": {"300 K": [-392, -201, -54, 18], "600 K": [-477, -281, -102, 15], "900 K": [-527, -331, -142, -3]}, "seebeck_coefficient_by_axis_microvolt_per_K": {"a": {"300 K": [-446, -252, -92, -36], "600 K": [-538, -342, -161, -76], "900 K": [-600, -408, -222, -114]}, "b": {"300 K": [-442, -248, -89, -36], "600 K": [-534, -337, -157, -73], "900 K": [-594, -403, -218, -111]}, "c": {"300 K": [-438, -246, -88, -50], "600 K": [-533, -337, -158, -95], "900 K": [-600, -410, -227, -136]}}, "conductivity_over_relaxation_time_1e18_per_ohm_m_s": {"300 K": [0.04, 0.39, 3.7, 23], "600 K": [0.037, 0.36, 3.4, 23], "900 K": [0.033, 0.32, 3.0, 22]}, "conductivity_over_relaxation_time_by_axis_1e18_per_ohm_m_s": {"a": {"300 K": [0.039, 0.39, 3.8, 24], "600 K": [0.037, 0.37, 3.6, 24], "900 K": [0.034, 0.33, 3.2, 22]}, "b": {"300 K": [0.042, 0.41, 3.8, 23], "600 K": [0.038, 0.38, 3.5, 23], "900 K": [0.034, 0.33, 3.1, 21]}, "c": {"300 K": [0.038, 0.38, 3.4, 21], "600 K": [0.034, 0.34, 3.2, 22], "900 K": [0.031, 0.3, 2.8, 22]}}, "undoped_seebeck_coefficient_microvolt_per_K": {"900 K": -276}, "undoped_seebeck_coefficient_with_scattering_by_density_of_states_microvolt_per_K": {"900 K": -682}, "undoped_seebeck_coefficient_by_axis_microvolt_per_K": {"a": {"900 K": -343}, "b": {"900 K": -265}, "c": {"900 K": -220}}, "undoped_conductivity_over_relaxation_time_1e18_per_ohm_m_s": {"900 K": 0.0038}, "undoped_conductivity_over_relaxation_time_by_axis_1e18_per_ohm_m_s": {"a": {"900 K": 0.0038}, "b": {"900 K": 0.004}, "c": {"900 K": 0.0038}}, "undoped_carriers_of_each_sign_per_cm3": {"900 K": 8.3e+16}, "fermi_level_above_the_conduction_band_bottom_eV": {"300 K": [-0.07, 0.0, 0.11, 0.39], "600 K": [-0.19, -0.07, 0.08, 0.36], "900 K": [-0.35, -0.17, 0.03, 0.33]}, "conductivity_mass_in_electron_masses": {"300 K": [0.71, 0.71, 0.76, 1.2], "600 K": [0.77, 0.78, 0.82, 1.2], "900 K": [0.87, 0.87, 0.92, 1.3]}, "seebeck_mass_in_electron_masses": {"300 K": [0.67, 0.67, 0.68, 1.3], "600 K": [0.69, 0.69, 0.71, 1.4], "900 K": [0.78, 0.79, 0.83, 1.5]}, "highest_power_factor_over_relaxation_time_1e10_W_per_m_K2_s": {"300 K": 3.7, "600 K": 15, "900 K": 32}, "doping_at_that_power_factor_per_cm3": {"300 K": 1e+21, "600 K": 1e+21, "900 K": 1e+21}, "seebeck_coefficient_at_that_power_factor_microvolt_per_K": {"300 K": -40, "600 K": -81, "900 K": -120}, "with_a_coefficient_of_at_least_100_microvolt_per_K": {"highest_power_factor_over_relaxation_time_1e10_W_per_m_K2_s": {"300 K": 3.2, "600 K": 8.7}, "doping_at_that_power_factor_per_cm3": {"300 K": 5e+19, "600 K": 2e+20}, "seebeck_coefficient_at_that_power_factor_microvolt_per_K": {"300 K": -134, "600 K": -132}}, "gap_of_these_bands_eV": 1.27}, "structure": {"cell": {"a": 6.079, "b": 6.066, "c": 6.079}, "sites": [["Ir", "4a", 0.0093, 0.2347, 0], ["Sb", "4a", 0.1194, 0.6344, 0.1166], ["S", "4a", 0.118, 0.1266, 0.3795]], "relaxed_in": "r²SCAN", "starting_structure": "a calculated one from the Materials Project"}, "ground_state": {"method": "r²SCAN", "program": "dft", "energy_above_hull_meV_per_atom": 0, "magnetic_order": "none"}, "notes_on_the_results": {"notes": ["The bands have a gap of 1.27 eV, against a gap of 1.30 eV without spin–orbit coupling.", "Within 0.3 eV of their bottom, the conduction bands have minima at Γ (one valley).", "The undoped values hang on the gap, and the coefficient above all on the assumption that electrons and holes have the same relaxation time. At 900 K they hold only for a perfect crystal, since a real one's defects can outnumber so few carriers. At 300 and 600 K the gap is too wide for the sums to give them.", "The highest power factor is sought among the dopings of 10¹⁷ to 10²¹ per cm³ that give the coefficient the carriers' own sign, and leave the Fermi level within 0.5 eV of the gap. At 300, 600 and 900 K it is still rising at one of those limits. At 300 and 600 K its coefficient is under 100 μV/K in size, so the carriers' own conduction of heat would leave a poor thermoelectric."]}, "run_times": {"this_property": ["r²SCAN+SOC single point with band energies, 3 runs (12 atoms, 54 k-points): from 29 s (bands at 45 k-points) to 81 s (bands at 211 k-points) on 16 vCPUs (AMD EPYC), summing to 3.0 min.", "BoltzTraP2, band interpolation and Boltzmann transport (12 atoms, 24 bands, 342 irreducible k-points): 10 s on 4 vCPUs (Intel Xeon).", "BoltzTraP2, band interpolation and search for valleys (12 atoms, 24 bands, 342 irreducible k-points): 5 s on 4 vCPUs (AMD EPYC).", "Together these used 49 vCPU-minutes."]}}